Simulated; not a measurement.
{"formula": "NaBrO3", "space_group": "P2_13", "property": "the electronic and static permittivities, Born charges and optical vibrations at Γ", "method": {"name": "the dielectric response, starting from the crystal as relaxed in revPBE", "program": "our DFT code", "run_in": "revPBE", "as_run": ["Our DFT code calculated the response to a field and the vibrations at Γ by perturbation theory in revPBE, for the relaxed crystal."], "by_quantity": ["birefringence: revPBE, of the electrons alone, at long wavelengths; in size", "refractive index: revPBE, of the electrons alone, at long wavelengths"], "in_general": "Perturbation theory gives the electronic permittivity and, except in most magnets, the Born charges. Where it can't take the ground state's functional, another stands in. Harmonic vibrations give the ions' part. Against measurements, r²SCAN's electronic permittivity was typically 5% off (HSE06's 2%), at worst 31% high or 66% low, and the top frequency 3%. Across 120 crystals, r²SCAN's static permittivity was typically 4% off below 20, and 21% above. Our DFT code gives the electrons' response and force constants. A repeat uses VASP. Our own scripts take slopes where runs give only forces or Berry phases, impose symmetry and sum rules, find the modes, and apply Gonze and Lee's formulas."}, "notes": ["Our DFT code calculated the response to a field and the vibrations at Γ by perturbation theory in revPBE, for the relaxed crystal."], "structure": {"cell": {"a": 7.031}, "sites": [["Na", "4a", 0.0755, 0.0755, 0.0755], ["Br", "4a", 0.4114, 0.4114, 0.4114], ["O", "12b", 0.0058, 0.2059, 0.4014]], "relaxed_in": "revPBE", "starting_structure": "a measured one from the Crystallography Open Database"}, "values": {"electronic_permittivity": 2.5, "static_permittivity": 7.0, "refractive_index": 1.58, "birefringence": 0, "lowest_optical_vibration_at_Γ_in_cm⁻¹": 59, "highest_vibration_at_Γ_without_the_longitudinal_shift_in_cm⁻¹": 775, "highest_vibration_at_Γ_with_the_longitudinal_shift_in_cm⁻¹": 794}, "notes_on_the_results": {"notes": ["Electronic permittivity ε∞, with the ions held: 2.50. Well below the gap and above the vibrations, the mean gives a refractive index of 1.580.", "Born charges in e, as means over directions: Na +1.20, Br +2.27 (principal values +1.54, +2.64 and +2.64), O −1.16 (principal values −1.95, −0.78 and −0.74).", "Static permittivity, with the ions free and the cell held: 6.99. Of the 4.50 that the ions add to the mean, 1.16 comes from the vibration at 103 cm⁻¹ (kinetic energy 52% Na, 35% O and 12% Br), 0.85 from that at 120 cm⁻¹ (54% Na and 45% O) and 0.85 from that at 136 cm⁻¹ (65% Na, 23% O and 11% Br). The lowest vibration that adds 0.1 or more is at 66 cm⁻¹ (57% Br, 30% O and 14% Na), and adds 0.19. The polar vibrations' mean frequency, weighted by what each adds and taken over inverse squares, is 111 cm⁻¹.", "Optical vibrations at Γ, without the longitudinal shift, run from 59 to 775 cm⁻¹, and number 57. The lowest one's kinetic energy is 49% Br, 38% O and 12% Na, and the highest one's 85% O and 15% Br. With the field that a long polar wave brings, the highest frequency in any direction is 794 cm⁻¹, and that vibration's kinetic energy is 79% O and 21% Br."]}, "run_times": {"this_calculation": ["Our DFT code, revPBE DFPT Γ-point phonons, permittivity and Born charges with their ground state (20 atoms, 32 k-points): 70 s on 16 vCPUs (AMD EPYC)."]}}